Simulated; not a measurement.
{"step": "Ru(tmm)(CO)3* + O* → Ru(CH2C(CH)CH2)(CO)3* + OH*", "covered_by": "O*, 15 in the cell, or 8.9 a nm²", "abbreviations": {"tmm": "trimethylenemethane, C4H6"}, "face": "Ru(10-15)", "about": "Part of a network of reactions for the thermal atomic layer deposition of Ru on itself. The slab was cut from the crystal at rev-vdW-DF2's lattice (a = 2.711, c = 4.276 Å), and is 7.2 Å thick, with its lowest 50% of atoms held. It has narrow (0001) terraces, between steps of both close-packed sorts. In rev-vdW-DF2's tests of this slab with Cl, CO and an adatom, a finer k-mesh than the energies' moved an energy of adsorption by up to 0.01 eV (0.6%), a wider cell (where the site was the same) by 0.01 eV (0.6%), and more held layers by 0.13 eV (7.0%), where the percentages are of those energies' mean size.", "method": "Plane-wave PAW DFT in our DFT code. rev-vdW-DF2 made the structures and vibrations, from starts that learned potentials proposed, and r²SCAN+rVV10, optB88-vdW and RPBE are single points on those structures. optB88-vdW is close kin to rev-vdW-DF2, so their agreement shows little. RPBE has no dispersion, so it binds large fragments too weakly, to the slab and to each other. A star marks what is adsorbed. Energies are electronic, with no zero-point energy unless they say so. PET-MAD ran with D3 dispersion. The slab is Ru100, with its lowest 50 atoms held, in a cell of 1.69 nm² by 25 Å, with a dipole correction. Its k-mesh is 2×2 shifted for structures and 2×2 shifted for energies, which are extrapolated from a Gaussian smearing of 0.2 eV. Each energy had a search for lower electronic states. rev-vdW-DF2's also tested for a magnet, and the other methods have spin only where it found one. In a bond or a structure the slab's atoms are marked (s) and the layer's (l), and z is from the slab's highest atom under the layer alone. Atoms count as bonded within 1.22 times the sum of their covalent radii plus 0.1 Å, and hollows of different stacking aren't told apart. Wavenumbers are with the slab held still, so by the reduced mass the stretch of a bond to one of its atoms is too low, by up to about half where that atom is much the lighter. The layer is held still too, so the stretch of a heavy atom's bond to one of its light atoms can be several times too low. The layer's copies are spectators, and whatever the equation names is added to them. Every structure has that same count, which stay whole on the slab but are arranged anew, and its energy is taken against the layer alone, as its own search arranged it, which needn't be the lowest way. What is added can squeeze the spectators into the rest of a small cell, which can cost more than on a wide face at this coverage. Only a metal atom that is added, bare or in a complex, may bond to spectators, and not if one of its ligands is their like. Any other bond to one counts as another species, and so as another step. Whether such a layer would form, or last at a process's temperature, isn't tested here. Each reactant and product is at its lowest found, in a cell of its own with the whole layer. But Ru(tmm)(CO)3* was sought by landing the free molecule, so a lower form may lie behind a barrier. A path may pass through such a form, and the values still count from the given one.", "the_layer_alone_in_rev-vdW-DF2": {"copies_by_their_bonds": {"O to 3 Ru": 12, "O to 2 Ru": 3}}, "search": "The learned potential PET-MAD began 18 scans and 40 guesses with the bonds half made, tried tops in 64 further arrangements of the spectators, and refined the lowest. Another search began from a low pose of Ru(tmm)(CO)3* that DFT had relaxed. DFT tried only the lowest few paths, and a lower one may exist. Moves between sites, of the spectators too, are taken to be faster than the step.", "known_errors": ["Against 15 barriers of small molecules on Ru, Rh, Ir and NiAl, derived from measurements (three are those of functionals that match molecular beams, one of them RPBE), the mean absolute error was 0.41 eV (46% of the mean size) in rev-vdW-DF2, 0.50 (55%) in r²SCAN+rVV10, 0.35 (39%) in optB88-vdW and 0.16 (18%) in RPBE. On average rev-vdW-DF2 put the 7 from the gas 0.56 eV (77%) too low, the 5 splittings on the surface 0.29 eV (31%) too low and the 3 recombinations 0.28 eV (22%) too high. In rev-vdW-DF2, 29 differences between them of over 0.2 eV (0.87 on average) were 58% off, and 86% had the right sign. So rev-vdW-DF2 missed our pass mark (0.2 eV and 25%, with differences under 50% off and 85% right in sign). RPBE met it. Trends between faces are barely tested. No measured case had a halogen, a precursor or a large ligand, or was on Mo or a silicide.", "In all 26 whole reactions that were checked against tabulated enthalpies (of metal halides, carbonyls and RuO₄), all four methods put the way from the gaseous precursor to the film too far uphill, by a mean 1.6 to 1.9 eV a molecule (47% to 57% of the mean size). Their spread doesn't show this error, and how it's shared among the steps is unknown.", "That check is of clean faces. Among spectators only two values were checked, water's binding among O on Ru and CO's barrier to burning among O on Rh (with 0.44 of a layer, against the measured 0.5), and the mean absolute error was 0.18 eV (20% of the mean size) in rev-vdW-DF2, 0.33 (37%) in r²SCAN+rVV10, 0.18 (21%) in optB88-vdW and 0.27 (30%) in RPBE. These are too few for a pass.", "A lower arrangement may exist. A fragment that is no step's reactant has seldom had such a start.", "Of 161 random states and tops on covered faces, a search twice as long from another seed found one lower by over 0.1 eV for 29 (18%), by 1.12 eV at most, and only a higher one for 25. It found one for 1 of the 2 that had none.", "In 14 random cases with no spin in the narrower cells, VASP's r²SCAN+rVV10 gave the saddles' heights over their two ends within 0.008 eV of this program's on average (1.0% of their mean size), and 0.04 eV at worst."], "outcome": "The top is a saddle that was converged on DFT's forces, with a negative curvature along its mode. DFT relaxations from its two sides gave the structures before and after it. Those could stop at 0.05 eV/Å, so either may be a shelf and no true minimum.", "top_above_the_reactants_eV": {"covered": {"rev-vdW-DF2": 1.73, "r²SCAN+rVV10": 1.87, "optB88-vdW": 1.71, "RPBE": 1.6, "range": "0.27 eV, 16% of their mean size (0.16 eV without RPBE)"}}, "rates": {"about": "By transition-state theory, at kT/h over the highest in free energy of the top and the two sides, with no tunnelling, diffusion or count of equivalent paths. Where two fragments meet, a constant is per site, and is to be multiplied by both coverages. The adsorbate's atoms vibrate harmonically on a rigid slab, with imaginary modes and those under 50 cm⁻¹ raised to that, which understates the entropy of what is loosely bound. They leave out the layer's own vibrations and the entropy of its arrangements. The products apart have no energy here, so no rise to them is counted.", "°C": [200, 300, 400], "forward": {"rev-vdW-DF2_zero_point_change_to_the_top_eV": -0.19, "rev-vdW-DF2_prefactor_over_the_top_at_300_°C_per_s": "1.5e+13", "log10_rate_constant_per_s": {"rev-vdW-DF2": [-3.3, -0.4, 1.7], "r²SCAN+rVV10": [-4.8, -1.6, 0.7], "optB88-vdW": [-3.1, -0.2, 1.9], "RPBE": [-1.9, 0.8, 2.7], "range": [2.9, 2.4, 2.0], "range_without_RPBE": [1.7, 1.4, 1.2]}}}, "in_rev-vdW-DF2": {"apart": {"Ru(tmm)(CO)3*": "Ru to 5 Ru; C to 1 Ru (×4); C to 2 Ru; O to 1 Ru", "O*": "O to 3 Ru"}, "along_the_path": {"before": {"eV_against_the_top_on_the_structures_mesh": -0.49, "parting_C2–H3_Å": 1.14, "forming_H3–O18_Å": 2.44, "bonded": "Ru to 5 Ru; C to 1 Ru (×3); C to 2 Ru (×2); O to 2 Ru"}, "top": {"eV_against_the_top_on_the_structures_mesh": 0.0, "parting_C2–H3_Å": 1.38, "forming_H3–O18_Å": 1.39, "bonded": "Ru to 5 Ru; C to 1 Ru (×6); O to 2 Ru"}, "after": {"eV_against_the_top_on_the_structures_mesh": -0.93, "parting_C2–H3_Å": 2.44, "forming_H3–O18_Å": 0.98, "bonded": "Ru to 5 Ru; C to 1 Ru (×6); O to 2 Ru"}}, "at_the_top": {"bonds_to_the_slab_Å": {"Ru1–Ru(s)": [2.72, 2.78, 2.8, 2.91, 2.93], "C2–Ru(s)": [2.29], "C5–Ru(s)": [2.46], "C6–Ru(s)": [2.12], "C9–Ru(s)": [2.18], "C12–Ru(s)": [2.16], "C14–Ru(s)": [2.04], "O18–Ru(s)": [1.96, 2.01]}, "own_bonds_Å": {"Ru1–C2": 2.23, "C2–H3": 1.38, "C2–C5": 1.49, "C5–C6": 1.44, "C5–C9": 1.45, "Ru1–C12": 1.99, "C12–O13": 1.17, "Ru1–C14": 2.13, "C14–O15": 1.17, "Ru1–C16": 1.89, "C16–O17": 1.15}, "bader_charge_e": -1.05, "bader_charges_e": {"Ru1": 0.51, "C2": -0.43, "C5": -0.06, "C6": -0.16, "C9": -0.12, "C12": 0.84, "O13": -1.06, "C14": 0.79, "O15": -1.05, "C16": 0.97, "O17": -1.08, "O18": -0.87}, "work_function_eV": {"the_layer_alone": 5.91, "with_it": 6.03}, "wavenumbers_cm-1": "1381i 43 69 86 97 115 128 137 152 201 224 244 254 296 331 334 347 373 408 413 418 422 436 459 479 487 517 541 545 572 633 691 703 730 845 904 960 996 1010 1031 1094 1244 1275 1329 1413 1424 1829 1863 2005 2866 2984 2991 3069 3129", "to_the_nearest_spectators_Å": ["C9–O(l) 2.52", "C12–O(l) 2.72", "C14–O(l) 2.75"]}}, "notes": ["Some of the clean face's values are from a cell of another width.", "The clean face's top is no saddle."], "doubts": ["Some of these results are doubtful; see the notes after them."], "notes_on_the_results": {"doubts": ["In rev-vdW-DF2 1 of 7 starts of Ru(tmm)(CO)3* didn't stay as they were. The lowest of those became Ru(tmm)(CO)2* + CO*, 0.33 eV above the given state, which may be short-lived.", "On PET-MAD 10 of 64 starts of Ru(tmm)(CO)3* on the clean face broke up, so it may split as it lands. Its state is only the lowest that stayed whole."]}, "run_times": ["a search for a fragment's layers with the learned potential PET-MAD (140 atoms): 4,876 s on 16 vCPUs (AMD EPYC).", "anneals by molecular dynamics, and relaxations with a learned potential, and not DFT (115 atoms): 141 s on one shared H100.", "relaxations with a learned potential, and not DFT (115 atoms): 2 s on one shared H100.", "rev-vdW-DF2 relaxation of a slab in our DFT code, 5 runs (115 atoms): 149 to 586 s each on 16 vCPUs (AMD EPYC, Intel Xeon).", "rev-vdW-DF2 single point on a slab in our DFT code, with a search for lower electronic states, 4 runs (115 to 133 atoms): 98 to 1,432 s each on 16 vCPUs (AMD EPYC, Intel Xeon).", "a search for a fragment's poses with the learned potential PET-MAD (117 atoms): 899 s on 16 vCPUs (AMD EPYC).", "a search for a step's saddles with the learned potential PET-MAD, 3 runs (118 to 133 atoms): 1,579 to 3,013 s each on 16 vCPUs (AMD EPYC, Intel Xeon).", "a search for a fragment's poses among spectators with the learned potential PET-MAD (132 atoms): 1,452 s on 16 vCPUs (AMD EPYC).", "rev-vdW-DF2 search for a saddle and its ends in our DFT code, with the learned potential PET-MAD choosing the steps, 2 runs (133 atoms): 941 to 7,975 s each on 16 vCPUs (AMD EPYC, Intel Xeon).", "r²SCAN+rVV10 single point on a slab in our DFT code, with a search for lower electronic states, 2 runs (115 to 133 atoms): 477 to 510 s each on 16 vCPUs (AMD EPYC, Intel Xeon).", "optB88-vdW single point on a slab in our DFT code, with a search for lower electronic states, 2 runs (115 to 133 atoms): 83 to 102 s each on 16 vCPUs (AMD EPYC).", "RPBE single point on a slab in our DFT code, with a search for lower electronic states, 2 runs (115 to 133 atoms): 58 to 80 s each on 16 vCPUs (AMD EPYC).", "rev-vdW-DF2 force constants of an adsorbate by finite differences in our DFT code, 3 runs (133 atoms): 1,618 to 5,284 s each on 16 vCPUs (AMD EPYC, Intel Xeon)."]}